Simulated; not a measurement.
{"step": "HCOOH* → HCOO* + H*", "covered_by": "acac*, 4 in the cell, or 2.5 a nm²", "abbreviations": {"acac": "acetylacetonate, C5H7O2"}, "face": "Ru(0001)", "about": "Part of a network of reactions for the thermal atomic layer deposition of Ru on itself. The slab was cut from the crystal at rev-vdW-DF2's lattice (a = 2.711, c = 4.276 Å), and is 6.4 Å thick, with its lowest 50% of atoms held. In rev-vdW-DF2's tests of this slab with Cl, CO and an adatom, a finer k-mesh than the energies' moved an energy of adsorption by up to 0.01 eV (0.5%), a wider cell (where the site was the same) by 0.01 eV (0.6%), and more held layers by 0.07 eV (3.3%), where the percentages are of those energies' mean size.", "method": "Plane-wave PAW DFT in our DFT code. rev-vdW-DF2 made the structures and vibrations, from starts that learned potentials proposed, and r²SCAN+rVV10, optB88-vdW and RPBE are single points on those structures. optB88-vdW is close kin to rev-vdW-DF2, so their agreement shows little. RPBE has no dispersion, so it binds large fragments too weakly, to the slab and to each other. A star marks what is adsorbed. Energies are electronic, with no zero-point energy unless they say so. PET-MAD ran with D3 dispersion. The slab is Ru100, with its lowest 50 atoms held, in a cell of 1.59 nm² by 25 Å, with a dipole correction. Its k-mesh is 2×2 shifted for structures and 3×3 shifted for energies, which are extrapolated from a Gaussian smearing of 0.2 eV. Each energy had a search for lower electronic states. rev-vdW-DF2's also tested for a magnet, and the other methods have spin only where it found one. In a bond or a structure the slab's atoms are marked (s) and the layer's (l), and z is from the slab's highest atom under the layer alone. Atoms count as bonded within 1.22 times the sum of their covalent radii plus 0.1 Å, and hollows of different stacking aren't told apart. Wavenumbers are with the slab held still, so by the reduced mass the stretch of a bond to one of its atoms is too low, by up to about half where that atom is much the lighter. The layer is held still too, so the stretch of a heavy atom's bond to one of its light atoms can be several times too low. The layer's copies are spectators, and whatever the equation names is added to them. Every structure has that same count, which stay whole on the slab but are arranged anew, and its energy is taken against the layer alone, as its own search arranged it, which needn't be the lowest way. What is added can squeeze the spectators into the rest of a small cell, which can cost more than on a wide face at this coverage. Only a metal atom that is added, bare or in a complex, may bond to spectators, and not if one of its ligands is their like. Any other bond to one counts as another species, and so as another step. Whether such a layer would form, or last at a process's temperature, isn't tested here. Each reactant and product is at its lowest found, in a cell of its own with the whole layer.", "the_layer_alone_in_rev-vdW-DF2": {"copies_by_their_bonds": {"C to 1 Ru (×2); O to 1 Ru (×2)": 2, "C to 1 Ru (×3); O to 1 Ru; O to 2 Ru": 1, "C to 1 Ru; H to 1 Ru (×2); O to 1 Ru (×2)": 1}}, "search": "The learned potential PET-MAD began 18 scans and 40 guesses with the bonds half made, tried tops in 112 further arrangements of the spectators, and refined the lowest. DFT tried 3 of its lowest paths, and a lower one may exist. Moves between sites, of the spectators too, are taken to be faster than the step.", "known_errors": ["Against 15 barriers of small molecules on Ru, Rh, Ir and NiAl, derived from measurements (three are those of functionals that match molecular beams, one of them RPBE), the mean absolute error was 0.41 eV (46% of the mean size) in rev-vdW-DF2, 0.50 (55%) in r²SCAN+rVV10, 0.35 (39%) in optB88-vdW and 0.16 (18%) in RPBE. On average rev-vdW-DF2 put the 7 from the gas 0.56 eV (77%) too low, the 5 splittings on the surface 0.29 eV (31%) too low and the 3 recombinations 0.28 eV (22%) too high. In rev-vdW-DF2, 29 differences between them of over 0.2 eV (0.87 on average) were 58% off, and 86% had the right sign. So rev-vdW-DF2 missed our pass mark (0.2 eV and 25%, with differences under 50% off and 85% right in sign). RPBE met it. Trends between faces are barely tested. No measured case had a halogen, a precursor or a large ligand, or was on Mo or a silicide.", "That check is of clean faces. Among spectators only two values were checked, water's binding among O on Ru and CO's barrier to burning among O on Rh (with 0.44 of a layer, against the measured 0.5), and the mean absolute error was 0.18 eV (20% of the mean size) in rev-vdW-DF2, 0.33 (37%) in r²SCAN+rVV10, 0.18 (21%) in optB88-vdW and 0.27 (30%) in RPBE. These are too few for a pass.", "A lower arrangement may exist. A fragment that is no step's reactant has seldom had such a start.", "Of 161 random states and tops on covered faces, a search twice as long from another seed found one lower by over 0.1 eV for 29 (18%), by 1.12 eV at most, and only a higher one for 25. It found one for 1 of the 2 that had none.", "In 14 random cases with no spin in the narrower cells, VASP's r²SCAN+rVV10 gave the saddles' heights over their two ends within 0.008 eV of this program's on average (1.0% of their mean size), and 0.04 eV at worst."], "outcome": "The top is a saddle that was converged on DFT's forces, with a negative curvature along its mode. DFT relaxations from its two sides gave the structures before and after it. Those could stop at 0.05 eV/Å, so either may be a shelf and no true minimum.", "top_above_the_reactants_eV": {"covered": {"rev-vdW-DF2": 0.36, "r²SCAN+rVV10": 0.47, "optB88-vdW": 0.3}, "clean": {"rev-vdW-DF2": 0.31, "r²SCAN+rVV10": 0.32, "optB88-vdW": 0.33, "RPBE": 0.39}}, "top_above_the_free_molecule_eV": {"covered": {"rev-vdW-DF2": -0.33, "r²SCAN+rVV10": -0.41, "optB88-vdW": -0.45, "RPBE": 0.44, "range": "0.89 eV, 218% of their mean size (0.12 eV without RPBE)", "signs": "differ, but only by RPBE's"}, "clean": {"rev-vdW-DF2": -0.53, "r²SCAN+rVV10": -0.7, "optB88-vdW": -0.54, "RPBE": 0.2}}, "top_above_the_products_eV": {"covered": {"rev-vdW-DF2": 1.64, "r²SCAN+rVV10": 1.84, "optB88-vdW": 1.66, "RPBE": 1.4, "range": "0.44 eV, 27% of their mean size (0.20 eV without RPBE)"}, "clean": {"rev-vdW-DF2": 1.39, "r²SCAN+rVV10": 1.55, "optB88-vdW": 1.39, "RPBE": 1.24}}, "reaction_energy_eV": {"covered": {"rev-vdW-DF2": -1.28, "r²SCAN+rVV10": -1.37, "optB88-vdW": -1.37, "signs": "agree"}, "clean": {"rev-vdW-DF2": -1.07, "r²SCAN+rVV10": -1.23, "optB88-vdW": -1.06, "RPBE": -0.86}}, "rise_of_the_top_from_the_clean_face_eV": {"rev-vdW-DF2": 0.19, "r²SCAN+rVV10": 0.29, "optB88-vdW": 0.08, "RPBE": 0.24, "range": "0.21 eV, 105% of their mean size (0.21 eV without RPBE)", "signs": "agree"}, "rates": {"about": "By transition-state theory, at kT/h over the highest in free energy of the top and the two sides, with no tunnelling, diffusion or count of equivalent paths. Where two fragments meet, a constant is per site, and is to be multiplied by both coverages. The adsorbate's atoms vibrate harmonically on a rigid slab, with imaginary modes and those under 50 cm⁻¹ raised to that, which understates the entropy of what is loosely bound. They leave out the layer's own vibrations and the entropy of its arrangements.", "°C": [200, 300, 400], "forward": {"rev-vdW-DF2_zero_point_change_to_the_top_eV": -0.18, "rev-vdW-DF2_prefactor_over_the_top_at_300_°C_per_s": "5.9e+13", "log10_rate_constant_per_s": {"rev-vdW-DF2": [11.7, 12.2, 12.5], "r²SCAN+rVV10": [10.6, 11.2, 11.7], "optB88-vdW": [12.3, 12.7, 12.9], "RPBE": [13.0, 13.1, 13.1], "range": [2.4, 1.9, 1.4], "range_without_RPBE": [1.7, 1.5, 1.2]}}, "backward": {"rev-vdW-DF2_zero_point_change_to_the_top_eV": -0.07, "rev-vdW-DF2_prefactor_over_the_top_at_300_°C_per_s": "2.5e+13", "log10_rate_constant_per_s": {"rev-vdW-DF2": [-3.4, -0.4, 1.7], "r²SCAN+rVV10": [-5.5, -2.1, 0.2], "optB88-vdW": [-3.7, -0.6, 1.5], "RPBE": [-3.6, -0.7, 1.3], "range": [2.1, 1.7, 1.5], "range_without_RPBE": [2.1, 1.7, 1.5]}}, "from_the_gas": {"about": "Of an ideal gas that is trapped at every collision, and then either leaves or takes this step, on 15 sites a nm². It assumes a free way to where the path begins, which may be a ready hole in the layer, so the real chance may be orders of magnitude lower.", "collisions_per_site_and_s_at_10_Pa": [12000.0, 11000.0, 10000.0], "log10_chance_per_collision_if_the_way_in_is_free": {"rev-vdW-DF2": [-0.1, -0.5, -0.9], "r²SCAN+rVV10": [0.0, -0.2, -0.4], "optB88-vdW": [0.0, -0.1, -0.3], "RPBE": [-10.6, -9.6, -8.8], "range": [10.6, 9.5, 8.5], "range_without_RPBE": [0.1, 0.4, 0.6]}}}, "in_rev-vdW-DF2": {"apart": {"HCOOH*": "O to 1 Ru (×2); C to 1 Ru", "H*": "H to 3 Ru", "HCOO*": "O to 1 Ru (×2)"}, "along_the_path": {"before": {"eV_against_the_top_on_the_structures_mesh": -0.18, "parting_O4–H5_Å": 1.03, "bonded": "O to 1 Ru"}, "top": {"eV_against_the_top_on_the_structures_mesh": 0.0, "parting_O4–H5_Å": 1.32, "bonded": "O to 1 Ru; H to 1 Ru"}, "after": {"eV_against_the_top_on_the_structures_mesh": -1.31, "parting_O4–H5_Å": 3.23, "bonded": "O to 1 Ru (×2); H to 3 Ru"}}, "at_the_top": {"bonds_to_the_slab_Å": {"O1–Ru(s)": [2.1], "H5–Ru(s)": [1.92]}, "own_bonds_Å": {"O1–C2": 1.25, "C2–H3": 1.11, "C2–O4": 1.28}, "bader_charge_e": -0.36, "bader_charges_e": {"O1": -1.11, "C2": 1.6, "H3": 0.05, "O4": -1.09, "H5": 0.18}, "work_function_eV": {"the_layer_alone": 3.63, "with_it": 3.45}, "wavenumbers_cm-1": "1089i 109 129 184 214 298 310 652 870 917 952 1277 1343 1565 2903", "to_the_nearest_spectators_Å": ["O1–O(l) 2.71", "C2–O(l) 2.82", "O1–C(l) 2.93"], "structure_Å": "O1 0.00 0.00 1.98; C2 0.65 0.69 2.80; H3 0.33 0.64 3.86; O4 1.66 1.44 2.57; H5 2.10 1.24 1.34; Ru(s) 0.07 -0.09 -0.12; Ru(s) 1.46 2.27 -0.16; O(l) 2.26 -1.46 1.72; O(l) -1.35 2.46 1.91; C(l) -1.61 -2.41 2.40"}}, "notes": ["Some of the clean face's values are from a cell of another width.", "In RPBE the reactant lies above the free molecule at this structure, so barriers and rates from that state mean little there."], "doubts": ["The barrier to getting through the layer from the gas has no estimate here, and may be what limits this step."], "run_times": ["a search for a fragment's layers with the learned potential PET-MAD (226 atoms): 8,138 s on 16 vCPUs (AMD EPYC).", "anneals by molecular dynamics, and relaxations with a learned potential, and not DFT (156 atoms): 108 s on one shared H100.", "relaxations with a learned potential, and not DFT (156 atoms): 3 s on one shared H100.", "rev-vdW-DF2 relaxation of a slab in our DFT code, 4 runs (156 atoms): 301 to 1,219 s each on 16 vCPUs (AMD EPYC).", "a run of our DFT code that needed more memory (156 atoms): 382 s on 16 vCPUs (AMD EPYC).", "rev-vdW-DF2 single point on a slab in our DFT code, with a search for lower electronic states (156 atoms): 546 s on 32 vCPUs (AMD EPYC).", "a search for a fragment's poses with the learned potential PET-MAD (105 atoms): 618 s on 16 vCPUs (AMD EPYC).", "a search for a step's saddles with the learned potential PET-MAD, 2 runs (105 to 161 atoms): 1,707 to 3,058 s each on 16 vCPUs (Intel Xeon).", "a search for a fragment's poses among spectators with the learned potential PET-MAD (161 atoms): 1,230 s on 16 vCPUs (AMD EPYC).", "rev-vdW-DF2 search for a saddle and its ends in our DFT code, with the learned potential PET-MAD choosing the steps (161 atoms): 2,207 s on 16 vCPUs (AMD EPYC).", "rev-vdW-DF2 single point on a slab in our DFT code, with a search for lower electronic states, 3 runs (156 to 161 atoms): 96 to 4,467 s each on 16 vCPUs (AMD EPYC, Intel Xeon).", "r²SCAN+rVV10 single point on a slab in our DFT code, with a search for lower electronic states, 2 runs (156 to 161 atoms): 575 to 610 s each on 16 vCPUs (AMD EPYC, Intel Xeon).", "optB88-vdW single point on a slab in our DFT code, with a search for lower electronic states, 2 runs (156 to 161 atoms): 174 to 305 s each on 16 vCPUs (AMD EPYC, Intel Xeon).", "RPBE single point on a slab in our DFT code, with a search for lower electronic states, 2 runs (156 to 161 atoms): 143 to 192 s each on 16 vCPUs (AMD EPYC, Intel Xeon).", "rev-vdW-DF2 force constants of an adsorbate by finite differences in our DFT code (161 atoms): 1,489 s on 16 vCPUs (AMD EPYC)."]}